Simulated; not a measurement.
{"material": "amorphous SrTiO₃", "defect": "interstitial Cu", "method": "These results are calculated by density functional theory, in the hybrid HSE06 unless a key names another functional. The film is modelled by 6 periodic cells, with no surface, which were chosen from 8 for a low energy and a wide gap. First the learned potential PET-MAD-S 1.6 quenched them from the melt at about 60 K/ps, with springs to keep hot anions from pairing. r²SCAN then aged each by keeping whichever of over 100 local disturbances lowered it, and r²SCAN+rVV10 relaxed it to zero stress. Plain r²SCAN then relaxed its atoms once more. Each site is a random hollow of a cell. The film only relaxes about the defect, and isn't melted or annealed with it, so an impurity that was there during growth may be bonded otherwise. The search can move the defect by a bond or more, and to another place at each charge. Our plane-wave PAW DFT code relaxed each charge at fixed volume and spin, first in r²SCAN (500 eV) from distorted starts and from the neighbouring charges' structures, and then in HSE06 (450 eV) from the best of those, at Γ. Spin–orbit coupling and zero-point motion are left out. Charged cells have Kumagai and Oba's correction, and vertical levels that of Gake et al., both in our own code, with the film's dielectric constants from perturbation theory in r²SCAN, at Γ in one to three of its cells.", "known_error": "In our tests, mostly on vacancies, H and main-group guests in oxides and nitrides, a site's thermodynamic level in HSE06 moved by 0.05 eV in VASP at the same structures (root mean square), by 0.2 in a cell four times as large, and by 0.2 with 60% more starts, which moved a mean of six sites by 0.1. Most hardly moved, and a few by 1 eV or more. Those starts moved HSE06's vertical levels by 0.4 eV, and formation energies in both HSE06 and r²SCAN by 0.2, apart from two sites in Si₃N₄. Where we compared them, HSE06's gaps of such cells lay from about 1.5 eV under measured ones (SiO₂ and AlN) to about 1 over (Nb₂O₅), so whether a level near an edge is in a real film's gap isn't settled.", "check_against_measurements": "In HSE06, eleven vertical levels in amorphous oxides were 0.9 eV from measured absorption, photoemission and detrapping energies (root mean square), which misses our bar of 0.6, though an absorption also has the attraction that these leave out. The error in a change was 1.2 eV, against 2.1 for predicting none. HSE06's thermodynamic levels in two silicate glasses failed against redox potentials in melts: under 80% of pairs were in order, and changes were worse than predicting none. A melt compensates each charge and these cells don't, and the errors follow the defect's charge, by about 1 eV for each unit.", "definitions": "A level is the Fermi level at which two relaxed charges are equal in energy, whatever barrier lies between them. A vertical level keeps the atoms of its first charge, and has no attraction between electron and hole. Each method's edges are its own highest filled and lowest empty levels of the same cell with nothing added. They can be tail states, and they and the film's own traps can lie on the miscoordinated atoms that a fast quench leaves. U is the level at which a charge gains an electron less that at which it loses one. It is given only at sites where every carrier is on or beside the defect, and the spin on the Cu changes in both steps with no bond between anions made or broken, so its mean needn't be the difference of the mean levels. A carrier counts as spread if under about half of it lies in a sphere of 15 atoms' volume. So small a cell can't hold a shallow, hydrogen-like state. A state with no unpaired electron is spin-restricted. Each method has its own state of each charge, which is the lowest that it found, except that one with a spread carrier has to be 0.7 eV lower to count, and one with a carrier trapped elsewhere 0.5 eV. Charges that weren't tried can be lower, as the film itself can trap further carriers. A bond is any contact within 0.45 Å of the covalent radii's sum that no third atom bridges at over 80°. Formation energies have the Fermi level at the method's own valence edge, and exchange atoms with fcc Cu. They leave out what the glass itself gained, where undoing the defect shows a gain. If the Cu held all the change, its formal valence would be the charge. An atom's spin or share is that in its Voronoi cell.", "charges_tried": ["+3", "+2", "+1", "0", "−1"], "site": "1 of 6", "place_angstrom": [0.41, 10.55, 6.28], "the_host_cells_atoms_by_number_of_bonds_in_r2scan": {"O": {"2": 1, "3": 10, "4": 48, "5": 4}, "Sr": {"5": 1, "6": 8, "7": 9, "8": 2, "9": 1}, "Ti": {"4": 3, "5": 17, "6": 1}}, "structure_before_relaxing_made_from_the_r2scan_host": {"lattice_angstrom": [[11.994, 0.197, -0.07], [0.201, 11.336, -0.005], [-0.07, -0.004, 11.372]], "positions_angstrom": {"O1": [6.09, 8.3, 1.31], "O2": [8.15, 10.13, 2.03], "O3": [11.66, 6.28, 7.57], "O4": [7.98, 3.08, 9.49], "O5": [3.28, 1.08, 1.84], "O6": [11.63, 4.36, 5.38], "O7": [2.01, 10.99, 9.02], "O8": [2.81, 3.85, 11.35], "O9": [4.29, 8.59, 3.77], "O10": [4.57, 6.21, 6.35], "O11": [7.09, 2.88, 3.78], "O12": [4.93, 10.62, 11.41], "O13": [2.31, 11.49, 6.18], "O14": [8.12, 6.04, 11.34], "O15": [1.12, 10.56, 0.79], "O16": [10.09, 4.33, 10.76], "O17": [11.24, 0.11, 7.97], "O18": [6.34, 3.1, 7.26], "O19": [0.9, 2.16, 8.48], "O20": [9.25, 8.57, 6.23], "O21": [9.56, 2.93, 4.23], "O22": [7.79, 4.93, 5.82], "O23": [4.37, 6.12, -0.12], "O24": [10.22, 0.07, 12.96], "O25": [8.97, 10.88, 7.54], "O26": [0.01, 1.77, 0.14], "O27": [7.5, 10.69, 4.61], "O28": [1.39, 10.62, 3.68], "O29": [10.06, -0.73, 5.0], "O30": [4.81, 1.34, 4.69], "O31": [5.45, 10.7, 2.8], "O32": [4.74, 3.23, 2.61], "O33": [8.25, 8.43, 8.92], "O34": [5.12, 7.76, 8.53], "O35": [9.58, 11.14, 10.25], "O36": [4.48, 2.45, 9.77], "O37": [12.39, 13.31, 2.86], "O38": [6.13, 3.93, 0.17], "O39": [0.68, 5.22, 2.01], "O40": [6.35, 1.45, 1.65], "O41": [8.4, 3.33, 1.28], "O42": [7.12, 8.16, 4.42], "O43": [5.22, 9.85, 6.03], "O44": [9.83, 8.31, 3.54], "O45": [2.27, 2.15, 4.55], "O46": [6.62, 10.97, 8.75], "O47": [-0.22, 1.33, 5.84], "O48": [4.57, 4.8, 8.81], "O49": [4.4, 1.14, 7.47], "O50": [8.0, 5.59, 8.46], "O51": [9.63, 3.23, 7.26], "O52": [2.21, 7.55, 1.83], "O53": [7.51, 9.99, 11.02], "O54": [2.61, 8.08, 7.53], "O55": [3.04, 5.38, 3.61], "O56": [10.24, 8.73, 0.45], "O57": [9.45, 5.47, 3.42], "O58": [0.33, 7.6, 9.86], "O59": [11.9, 8.99, 7.14], "O60": [0.78, 7.37, 4.32], "O61": [3.47, 3.27, 6.62], "O62": [6.75, 5.18, 2.92], "O63": [2.16, 5.92, 8.65], "Sr64": [9.96, 6.74, 9.65], "Sr65": [6.41, 1.33, 10.59], "Sr66": [4.73, 6.64, 2.34], "Sr67": [5.03, 4.28, 4.93], "Sr68": [2.3, 3.32, 2.38], "Sr69": [2.48, 8.97, 5.35], "Sr70": [6.99, 7.32, 6.85], "Sr71": [1.75, 6.1, 11.19], "Sr72": [6.67, 0.59, 6.54], "Sr73": [11.78, 9.18, 2.56], "Sr74": [-0.04, 9.91, 10.06], "Sr75": [8.47, 0.95, 3.17], "Sr76": [4.3, 10.08, 8.4], "Sr77": [3.23, 9.9, 1.84], "Sr78": [10.38, 2.11, 9.43], "Sr79": [2.38, 1.46, 10.65], "Sr80": [1.27, 4.2, 7.23], "Sr81": [10.74, 3.95, 1.96], "Sr82": [6.41, 7.42, 10.43], "Sr83": [8.27, 7.2, 2.15], "Sr84": [10.73, 6.7, 5.3], "Ti85": [4.41, 4.39, 10.7], "Ti86": [0.86, 7.32, 8.16], "Ti87": [8.32, 4.26, 11.03], "Ti88": [5.77, 9.5, 4.38], "Ti89": [11.96, 0.8, 1.38], "Ti90": [1.63, 6.36, 3.08], "Ti91": [0.91, 0.54, 7.72], "Ti92": [4.81, 1.26, 2.72], "Ti93": [3.47, 1.47, 5.9], "Ti94": [6.34, 10.05, 1.13], "Ti95": [9.3, 10.22, 0.55], "Ti96": [7.97, 4.0, 7.76], "Ti97": [8.2, 10.2, 9.12], "Ti98": [0.95, 0.9, 4.45], "Ti99": [10.62, 2.98, 5.68], "Ti100": [3.86, 6.63, 7.9], "Ti101": [8.18, 4.41, 4.14], "Ti102": [8.75, 9.27, 4.61], "Ti103": [10.47, 10.13, 6.71], "Ti104": [6.5, 3.46, 2.02], "Ti105": [4.69, 3.03, 8.06], "Cu106": [0.41, 10.55, 6.28]}}, "gap_in_hse06_ev": 4.8, "gap_in_r2scan_ev": 3.48, "levels": [{"charges": "+3/+2", "above_valence_edge_in_hse06_ev": 0.71, "below_conduction_edge_in_hse06_ev": 4.09, "above_valence_edge_in_r2scan_ev": 0.19, "notes_on_hse06": ["Here the spin changes on the atoms beside the Cu, and hardly on the Cu itself."]}, {"charges": "+2/+1", "above_valence_edge_in_hse06_ev": 2.37, "below_conduction_edge_in_hse06_ev": 2.43, "above_valence_edge_in_r2scan_ev": 1.45}, {"charges": "+1/0", "above_valence_edge_in_hse06_ev": 3.88, "below_conduction_edge_in_hse06_ev": 0.92, "above_valence_edge_in_r2scan_ev": 3.25, "notes_on_hse06": ["Here the spin changes on the atoms beside the Cu, and hardly on the Cu itself."]}, {"charges": "0/−1", "above_valence_edge_in_hse06_ev": 4.04, "below_conduction_edge_in_hse06_ev": 0.76, "above_valence_edge_in_r2scan_ev": 3.66, "notes_on_hse06": ["Here the spin changes on the atoms beside the Cu, and hardly on the Cu itself."]}], "vertical_levels": [{"from_charge": "+3", "to_charge": "+2", "above_valence_edge_in_hse06_ev": 2.33, "below_conduction_edge_in_hse06_ev": 2.46}, {"from_charge": "+2", "to_charge": "+3", "above_valence_edge_in_hse06_ev": -0.55, "below_conduction_edge_in_hse06_ev": 5.34, "notes_on_hse06": ["Here it lies within the valence band."]}, {"from_charge": "+2", "to_charge": "+1", "above_valence_edge_in_hse06_ev": 4.09, "below_conduction_edge_in_hse06_ev": 0.71}, {"from_charge": "+1", "to_charge": "+2", "above_valence_edge_in_hse06_ev": 0.92, "below_conduction_edge_in_hse06_ev": 3.87}, {"from_charge": "0", "to_charge": "+1", "above_valence_edge_in_hse06_ev": 2.4, "below_conduction_edge_in_hse06_ev": 2.4}, {"from_charge": "−1", "to_charge": "0", "above_valence_edge_in_hse06_ev": 2.83, "below_conduction_edge_in_hse06_ev": 1.96}], "states_in_hse06": [{"charge": "+3", "unpaired_electrons": 2, "carriers": "on or beside the defect", "lowest_of_the_charges_tried_at_fermi_levels": "below 0.71 eV", "formation_energy_in_r2scan_ev": -2.52, "correction_included_in_hse06_ev": 1.28, "bonds_of_the_added_Cu": "O at 1.88, O at 1.92, O at 1.92, O at 1.96 Å", "atoms_with_most_spin": [{"atom": "O29", "spin": 0.74, "from_the_added_atom_angstrom": 1.9, "bonds": "Cu at 1.92, Ti at 2.00, Sr at 2.67 Å"}, {"atom": "Cu106", "spin": 0.72}, {"atom": "O27", "spin": 0.3, "from_the_added_atom_angstrom": 3.6, "bonds": "Ti at 1.88, Ti at 2.34, Sr at 2.34, Sr at 2.46 Å"}], "other_minima": [{"uncorrected_energy_over_this_in_hse06_ev": 0.35, "unpaired_electrons": 0}, {"uncorrected_energy_over_this_in_hse06_ev": 0.39, "unpaired_electrons": 0}], "unpaired_electrons_tried_in_either_method": [0, 2], "starts": {"HSE06": 3, "r²SCAN": 27}, "largest_force_ev_per_angstrom": 0.025, "relaxed_positions_of_atoms_that_moved_over_0.15_angstrom": {"O1": [6.03, 8.25, 1.18], "O2": [8.07, 10.26, 1.86], "O3": [11.14, 6.92, 7.7], "O4": [8.14, 3.29, 9.58], "O7": [2.1, 11.09, 9.11], "O10": [4.19, 6.24, 6.35], "O12": [5.02, 10.6, 11.22], "O16": [10.17, 4.41, 11.04], "O17": [11.33, 0.62, 8.19], "O18": [6.4, 3.0, 7.47], "O19": [1.32, 2.36, 8.31], "O20": [9.11, 8.12, 6.09], "O22": [7.55, 4.89, 5.8], "O23": [4.35, 6.12, -0.3], "O25": [9.32, 10.42, 7.53], "O27": [7.64, 10.76, 4.61], "O29": [9.68, -0.49, 4.92], "O30": [4.75, 1.13, 4.62], "O31": [5.49, 10.64, 2.66], "O33": [9.06, 8.43, 9.0], "O35": [9.43, 11.3, 10.28], "O42": [7.1, 8.25, 4.27], "O46": [6.88, 11.04, 8.7], "O47": [-0.45, 1.21, 5.77], "O48": [4.33, 4.73, 8.72], "O50": [7.69, 5.71, 8.4], "O51": [9.62, 3.41, 7.27], "O53": [7.62, 9.62, 10.87], "O54": [2.54, 8.19, 7.72], "O58": [0.5, 7.74, 10.03], "O59": [11.85, 9.29, 7.58], "O61": [3.67, 3.2, 6.45], "O63": [1.88, 5.94, 8.53], "Sr64": [10.22, 6.77, 10.3], "Sr65": [6.6, 1.46, 10.53], "Sr66": [4.68, 6.59, 2.17], "Sr70": [6.7, 7.17, 6.58], "Sr74": [0.0, 10.12, 10.06], "Sr76": [4.4, 10.1, 8.54], "Sr78": [10.59, 2.52, 9.5], "Sr79": [2.55, 1.47, 10.73], "Sr80": [1.61, 4.26, 6.87], "Sr81": [10.73, 3.95, 2.13], "Sr82": [6.44, 7.22, 10.3], "Sr84": [10.75, 6.56, 5.06], "Ti86": [0.84, 7.49, 8.32], "Ti87": [8.37, 4.3, 11.19], "Ti91": [1.09, 0.68, 7.83], "Ti94": [6.35, 9.95, 0.94], "Ti97": [8.39, 10.26, 9.16], "Ti103": [10.15, 8.57, 7.54], "Cu106": [-1.39, 11.23, 6.66]}}, {"charge": "+2", "unpaired_electrons": 1, "carriers": "on or beside the defect", "lowest_of_the_charges_tried_at_fermi_levels": "above 0.71 eV and below 2.37 eV", "formation_energy_in_r2scan_ev": -2.33, "correction_included_in_hse06_ev": 0.71, "bonds_of_the_added_Cu": "O at 1.91, O at 1.92, O at 1.95, O at 1.97 Å", "atoms_with_most_spin": [{"atom": "Cu106", "spin": 0.72}], "other_minima": [{"uncorrected_energy_over_this_in_hse06_ev": 0.27, "unpaired_electrons": 1}], "unpaired_electrons_tried_in_either_method": [1], "starts": {"HSE06": 3, "r²SCAN": 20}, "largest_force_ev_per_angstrom": 0.03, "relaxed_positions_of_atoms_that_moved_over_0.15_angstrom": {"O1": [6.04, 8.25, 1.13], "O2": [8.07, 10.29, 1.81], "O3": [11.18, 6.9, 7.64], "O4": [8.15, 3.29, 9.6], "O7": [2.11, 11.09, 9.13], "O10": [4.18, 6.24, 6.35], "O12": [5.05, 10.63, 11.16], "O15": [1.06, 10.55, 0.92], "O16": [10.18, 4.42, 11.06], "O17": [11.34, 0.6, 8.17], "O18": [6.44, 2.96, 7.5], "O19": [1.32, 2.36, 8.31], "O20": [9.12, 8.09, 6.1], "O21": [9.48, 2.94, 4.38], "O22": [7.56, 4.85, 5.83], "O23": [4.37, 6.11, -0.3], "O24": [10.16, 0.2, 12.84], "O25": [9.31, 10.4, 7.45], "O26": [0.18, 1.78, 0.07], "O28": [1.49, 10.59, 3.81], "O29": [10.01, -0.76, 4.82], "O30": [4.74, 1.08, 4.61], "O31": [5.48, 10.63, 2.6], "O33": [9.14, 8.44, 9.01], "O35": [9.45, 11.34, 10.23], "O46": [6.9, 11.04, 8.67], "O47": [-0.41, 1.22, 5.78], "O48": [4.38, 4.73, 8.72], "O50": [7.71, 5.71, 8.42], "O51": [9.65, 3.43, 7.3], "O53": [7.66, 9.63, 10.82], "O54": [2.55, 8.17, 7.73], "O56": [10.36, 8.87, 0.52], "O57": [9.32, 5.41, 3.46], "O58": [0.51, 7.7, 10.02], "O59": [11.87, 9.28, 7.6], "O61": [3.71, 3.2, 6.46], "O63": [1.91, 5.91, 8.52], "Sr64": [10.25, 6.82, 10.41], "Sr65": [6.62, 1.44, 10.52], "Sr67": [4.94, 4.39, 4.82], "Sr69": [2.65, 8.93, 5.42], "Sr70": [6.71, 7.18, 6.57], "Sr73": [11.69, 9.36, 2.76], "Sr74": [0.01, 10.08, 10.08], "Sr76": [4.42, 10.09, 8.54], "Sr78": [10.59, 2.51, 9.51], "Sr79": [2.58, 1.46, 10.74], "Sr80": [1.62, 4.25, 6.84], "Sr81": [10.73, 3.94, 2.15], "Sr82": [6.47, 7.23, 10.3], "Sr83": [8.09, 7.17, 2.28], "Sr84": [10.72, 6.55, 5.03], "Ti86": [0.86, 7.47, 8.31], "Ti87": [8.38, 4.3, 11.21], "Ti91": [1.09, 0.68, 7.84], "Ti94": [6.34, 9.97, 0.92], "Ti97": [8.42, 10.28, 9.11], "Ti101": [8.05, 4.34, 4.18], "Ti103": [10.18, 8.55, 7.53], "Cu106": [-1.28, 11.12, 6.59]}}, {"charge": "+1", "unpaired_electrons": 0, "carriers": "on or beside the defect", "lowest_of_the_charges_tried_at_fermi_levels": "above 2.37 eV and below 3.88 eV", "formation_energy_in_r2scan_ev": -0.88, "correction_included_in_hse06_ev": 0.24, "bonds_of_the_added_Cu": "O at 1.86, O at 1.88, O at 2.10, O at 2.24, Sr at 3.40 Å", "other_minima": [{"uncorrected_energy_over_this_in_hse06_ev": 0.12, "unpaired_electrons": 0}], "unpaired_electrons_tried_in_either_method": [0, 2], "starts": {"HSE06": 2, "r²SCAN": 20}, "largest_force_ev_per_angstrom": 0.01, "relaxed_positions_of_atoms_that_moved_over_0.15_angstrom": {"O1": [6.05, 8.24, 1.15], "O2": [8.07, 10.3, 1.81], "O3": [11.7, 6.05, 7.63], "O4": [8.09, 3.32, 9.53], "O6": [11.68, 4.43, 5.21], "O7": [2.18, 10.87, 9.16], "O12": [5.06, 10.63, 11.21], "O16": [10.21, 4.34, 10.91], "O17": [11.44, -0.25, 8.01], "O18": [6.42, 3.05, 7.4], "O19": [0.92, 2.01, 8.49], "O20": [9.04, 8.38, 6.33], "O21": [9.45, 3.05, 4.24], "O22": [7.59, 4.93, 5.82], "O25": [9.05, 11.26, 7.51], "O29": [10.12, -1.04, 5.33], "O30": [4.73, 1.21, 4.63], "O31": [5.52, 10.68, 2.62], "O33": [9.68, 9.07, 8.81], "O35": [9.33, 11.56, 10.37], "O46": [6.79, 11.0, 8.76], "O47": [-0.41, 1.48, 5.75], "O50": [7.93, 5.82, 8.39], "O51": [9.66, 3.59, 7.27], "O53": [7.71, 9.6, 10.82], "O56": [10.39, 8.92, 0.49], "O57": [9.35, 5.57, 3.53], "O58": [0.4, 7.46, 9.85], "O59": [11.89, 8.59, 6.98], "O63": [2.21, 5.73, 8.61], "Sr65": [6.55, 1.48, 10.55], "Sr70": [6.77, 7.25, 6.59], "Sr74": [0.02, 9.73, 10.21], "Sr75": [8.39, 1.06, 3.05], "Sr76": [4.52, 10.07, 8.54], "Sr78": [10.49, 2.3, 9.46], "Sr80": [1.27, 4.02, 7.16], "Sr81": [10.73, 4.04, 2.16], "Sr82": [6.32, 7.05, 10.39], "Ti86": [0.92, 7.08, 8.18], "Ti87": [8.45, 4.32, 11.14], "Ti91": [1.06, 0.34, 7.89], "Ti94": [6.39, 9.94, 0.89], "Ti96": [7.96, 4.18, 7.78], "Ti97": [8.47, 10.5, 9.09], "Ti99": [10.53, 3.22, 5.64], "Ti101": [8.05, 4.49, 4.14], "Ti103": [10.42, 9.58, 7.08], "Cu106": [-1.62, 11.88, 6.52]}}, {"charge": "0", "unpaired_electrons": 1, "carriers": "on or beside the defect", "lowest_of_the_charges_tried_at_fermi_levels": "above 3.88 eV and below 4.04 eV", "formation_energy_in_r2scan_ev": 2.37, "bonds_of_the_added_Cu": "O at 1.79, O at 1.82, Sr at 2.88 Å", "atoms_with_most_spin": [{"atom": "Ti98", "spin": 0.81, "from_the_added_atom_angstrom": 2.6, "bonds": "O at 1.89, O at 1.96, O at 1.97, O at 2.02, O at 2.18 Å"}], "unpaired_electrons_tried_in_either_method": [1], "starts": {"HSE06": 2, "r²SCAN": 22}, "largest_force_ev_per_angstrom": 0.036, "relaxed_positions_of_atoms_that_moved_over_0.15_angstrom": {"O1": [6.19, 8.26, 1.11], "O5": [3.24, 1.02, 2.08], "O7": [1.98, 11.07, 8.85], "O15": [1.07, 10.39, 0.8], "O16": [10.2, 4.27, 10.85], "O17": [11.21, 0.19, 7.82], "O25": [8.88, 10.88, 7.66], "O26": [-0.02, 1.45, -0.13], "O28": [1.31, 10.48, 3.68], "O29": [9.86, -0.59, 5.18], "O33": [8.05, 8.46, 9.08], "O35": [9.7, 10.94, 10.22], "O37": [12.55, 13.29, 2.59], "O44": [9.92, 8.43, 3.57], "O45": [2.33, 2.46, 4.66], "O47": [-0.09, 1.45, 5.76], "O53": [7.52, 10.46, 11.11], "O56": [10.07, 8.62, 0.47], "O59": [11.61, 8.95, 7.5], "O61": [3.58, 3.39, 6.66], "Sr73": [11.89, 8.84, 2.16], "Sr74": [0.04, 9.94, 9.91], "Sr79": [2.27, 1.56, 10.43], "Sr80": [1.31, 4.23, 7.05], "Sr82": [6.31, 7.06, 10.35], "Ti91": [0.88, 0.64, 7.56], "Ti97": [8.09, 10.22, 9.24], "Ti98": [1.19, 0.99, 4.33], "Ti103": [10.32, 10.12, 6.9], "Cu106": [-0.31, 10.4, 4.51]}}, {"charge": "−1", "unpaired_electrons": 2, "carriers": "on or beside the defect", "lowest_of_the_charges_tried_at_fermi_levels": "above 4.04 eV", "formation_energy_in_r2scan_ev": 6.03, "correction_included_in_hse06_ev": -0.08, "bonds_of_the_added_Cu": "O at 1.79, O at 1.83, Sr at 2.87 Å", "atoms_with_most_spin": [{"atom": "Ti103", "spin": 0.84, "from_the_added_atom_angstrom": 2.8, "bonds": "O at 1.89, O at 1.90, O at 2.02, O at 2.08, O at 2.17 Å"}, {"atom": "Ti98", "spin": 0.81, "from_the_added_atom_angstrom": 2.6, "bonds": "O at 1.89, O at 1.95, O at 1.97, O at 2.02, O at 2.18 Å"}], "other_minima": [{"uncorrected_energy_over_this_in_hse06_ev": 0.62, "unpaired_electrons": 0}, {"uncorrected_energy_over_this_in_hse06_ev": 0.68, "unpaired_electrons": 0}], "unpaired_electrons_tried_in_either_method": [0, 2], "starts": {"HSE06": 3, "r²SCAN": 22}, "largest_force_ev_per_angstrom": 0.036, "relaxed_positions_of_atoms_that_moved_over_0.15_angstrom": {"O1": [6.18, 8.27, 1.11], "O5": [3.24, 1.03, 2.0], "O15": [1.07, 10.4, 0.83], "O25": [8.89, 11.01, 7.66], "O26": [-0.02, 1.49, -0.06], "O28": [1.24, 10.51, 3.69], "O29": [9.72, -0.54, 5.05], "O33": [8.1, 8.48, 9.04], "O35": [9.71, 10.96, 10.24], "O37": [12.52, 13.31, 2.64], "O45": [2.31, 2.45, 4.67], "O47": [-0.1, 1.49, 5.85], "O53": [7.52, 10.43, 11.08], "O56": [10.08, 8.62, 0.47], "O59": [11.78, 8.97, 7.43], "O61": [3.57, 3.38, 6.67], "Sr73": [11.86, 8.84, 2.18], "Sr74": [0.06, 9.94, 9.94], "Sr79": [2.32, 1.52, 10.53], "Sr82": [6.33, 7.1, 10.34], "Ti98": [1.13, 1.0, 4.39], "Ti103": [10.39, 10.15, 6.9], "Cu106": [-0.42, 10.45, 4.46]}}]}